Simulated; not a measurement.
{"formula": "FeTe2", "space_group": "Pnnm", "property": "relaxed structure and ground state", "method": {"name": "PBE+U (U = 3.5 eV on Fe)", "program": "dft", "in_general": "The crystal is relaxed with density functional theory in a plane-wave PAW code, using PBE+U, with spin. That is PBE, a GGA functional, with Dudarev's U of 2.4 eV on V, 2.8 eV on Cr, 3.9 eV on Mn, 3.5 eV on Fe, 3.32 eV on Co, 6.2 eV on Ni, 4.38 eV on Mo and 6.2 eV on W. DFT starts from a learned potential's guess (PET-MAD or PET-OMat) where that lies near the starting structure, and from the starting structure too where the guess goes far. A few collinear magnetic orders are tried wherever a moment survives, and the relaxation keeps the starting symmetry unless such an order, or an order of the orbitals, lowers it. All this is at 0 K, for perfectly ordered crystals, without zero-point energy, spin–orbit coupling or long-range dispersion forces. Each U acts on the metal's d orbitals, made orthogonal to its neighbours' orbitals. The values are those that Wang et al. use (2021, Sci. Rep. 11, 15496), but we refitted V's, Cr's and Fe's to measured enthalpies, since theirs act on other orbitals and are too strong on these. With a U the d electrons can settle in several states, so the DFT code searches for the lowest within the cell. Where its orbitals have less symmetry than the crystal, the atoms are free to follow.", "caveats": ["The U was chosen for oxides and halides, and favours moments. In our tests of r²SCAN+U the alloy FeAl, which has no magnetic order, got 2.7 μB on Fe."]}, "notes": ["The U was chosen for oxides and halides, and favours moments. In our tests of r²SCAN+U the alloy FeAl, which has no magnetic order, got 2.7 μB on Fe."], "caution": "Some of these results are doubtful; see the notes after them.", "structure": {"cell": {"a": 5.657, "b": 6.856, "c": 4.234}, "sites": [["Fe", "2a", 0, 0, 0], ["Te", "4g", 0.197, 0.3743, 0]], "relaxed_in": "PBE+U (U = 3.5 eV on Fe)", "starting_structure": "a calculated one from the Materials Project", "before_relaxation": {"space_group": "Pnnm", "cell": {"a": 5.244, "b": 6.243, "c": 3.874}, "sites": [["Fe", "2a", 0, 0, 0], ["Te", "4g", 0.2243, 0.3628, 0]]}}, "values": {"volume_Å3_per_atom": 27.37, "density_g_per_cm3": 6.29, "band_gap_eV": 0.0, "magnetic_order": "antiferromagnetic", "net_spin_moment_μB_per_formula_unit": 0.0, "largest_atomic_spin_moment_μB": 3.4}, "notes_on_the_results": {"notes": ["Relaxed FeTe₂: space group Pnnm, 6 atoms in the primitive cell, 27.37 Å³ per atom, 6.29 g/cm³", "Neighbours: Fe has 6 Te (2 at 2.80 and 4 at 2.86 Å) [FeTe₆ octahedron, angles 84 to 96°]. Te has 3 Fe (1 at 2.80 and 2 at 2.86 Å) and 1 Te at 2.82 Å.", "Formation energy: not given, since in PBE+U it is measured from an energy of Fe fitted to oxides and halides, which may not hold here. In our tests in r²SCAN+U such fitted energies put FeS₂, MoS₂, VN, WC and NiAl 0.3 to 0.6 eV per atom above their measured enthalpies.", "Energy above competing phases: not given, for the same reason.", "Magnetism: antiferromagnetic, with no net moment. Spins are parallel out to 4.23 Å, and opposed in all of the Fe–Fe pairs at 4.92 Å and in none at 5.66 Å. The spins form alternating (010) layers, 3.4 Å apart. The moments within atomic spheres, whose radii are about 0.4 of each atom's shortest bond and so grow with it, are Fe ±3.40 μB.", "This is the lowest state found from 18 collinear starts. On one structure close to the final one, rougher runs with fewer k-points give the states these energies in meV per Fe, by the share of Fe–Fe pairs that are opposed: this order (none at 4.23 Å, all at 4.92 Å and none at 5.66 Å), −111; all at 4.23 Å, half at 4.92 Å and none at 5.66 Å, −86; all at 4.23 Å, half at 4.92 Å and all at 5.66 Å, −68; none at 4.23 Å, half at 4.92 Å and none at 5.66 Å, −67; parallel, 0. With each relaxed and with the full k-points, this state lies 101 meV per Fe below parallel spins. The list leaves out further states, from −64 up.", "Occupations of the d shells' natural orbitals, out of 1 for each spin, with U = 3.5 eV on Fe: Fe, majority 1.00, 0.99 × 3, 0.98 and minority 0.95, 0.25, 0.22, 0.06, 0.03.", "These electrons may settle in several states, and this is the lowest that a search found in this cell.", "Band gap (PBE+U): none, so it is a metal. Its electrons could fill whole bands, but these overlap the next by at least 0.77 eV. The density of states at the Fermi level, averaged over about 0.1 eV, is 0.11 per eV per atom."], "on_the_method": {"caveats": ["Formation energy: not given, since in PBE+U it is measured from an energy of Fe fitted to oxides and halides, which may not hold here. In our tests in r²SCAN+U such fitted energies put FeS₂, MoS₂, VN, WC and NiAl 0.3 to 0.6 eV per atom above their measured enthalpies."]}}, "run_times": {"this_calculation": ["The learned potential PET-OMat, first guess at the structure, which DFT may not use (6 atoms): 9 s on 4 vCPUs (AMD EPYC).", "PBE+U single point, 39 runs: from 4 s (6 atoms, 36 k-points, spin-polarised, light settings) to 75 s (12 atoms, 144 k-points, spin-polarised, light settings) on 4 vCPUs (Intel Xeon), summing to 21 min.", "PBE+U single point (6 atoms, 540 k-points, spin-polarised): 30 s on 16 vCPUs (AMD EPYC).", "PBE+U search for the lowest filling of the orbitals, 3 runs (6 atoms, spin-polarised, light settings): from 13 s (16 k-points) to 66 s (24 k-points) on 4 vCPUs (Intel Xeon), summing to 2.1 min.", "PBE+U single point, 3 runs (6 atoms, 72 k-points, spin-polarised): 18 to 93 s each on 4 vCPUs (Intel Xeon), summing to 2.2 min.", "PBE+U relaxation (6 atoms, 144 k-points, 6 steps): 11 s on 4 vCPUs (Intel Xeon).", "PBE+U relaxation, 4 runs (6 atoms, spin-polarised): from 16 s (280 k-points, 8 steps) to 31 s (240 k-points, 10 steps) on 16 vCPUs (AMD EPYC), summing to 99 s.", "PBE+U single point with band energies (6 atoms, 540 k-points, bands at 378 k-points, spin-polarised): 23 s on 16 vCPUs (Intel Xeon).", "Together these used 2.4 vCPU-hours."]}}